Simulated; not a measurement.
{"formula": "CsPrMo2O8", "space_group": "Pccm", "property": "Bader charges", "method": {"name": "r²SCAN, with Bader's analysis of the density", "program": "our DFT code", "known_error": "In our tests on ten compounds of lanthanides with 4f in the core, our DFT code's charge on the lanthanide was 0.03 to 0.08 e higher than VASP's, and no other element's differed by more."}, "notes": ["Sites are numbered by element in the order of the structure's list, and are given only where an element's atoms differ by 0.05 e or more.", "A Bader charge is not an oxidation state: in a salt it's usually smaller, and in an alloy it also counts how the atoms share the space.", "Our own script averages the atoms' charges, and gives any maximum of the density on a bond between two like atoms of a non-metal or metalloid to those atoms.", "The remaining notes are on the crystal's structure and ground state.", "Pr is calculated as trivalent, with its 4f electrons held in the core, so their moment and levels are left out. Its PAW file is pslibrary's, regenerated with an added f projector that was set by agreement with VASP.", "Pr's filled 4f level can really lie above the anions' bands, and narrow the gap greatly.", "The gap in r²SCAN is usually too narrow, unless a real 4f level lies inside it."], "structure": {"cell": {"a": 5.139, "b": 9.659, "c": 8.322}, "sites": [["Cs", "2e", 0, 0, 0.25], ["Pr", "2g", 0, 0.5, 0.25], ["Mo", "4q", 0.4814, 0.2991, 0], ["O", "4q", 0.2581, 0.5711, 0], ["O", "4q", 0.376, 0.862, 0], ["O", "8r", 0.27, 0.3075, 0.1687]], "relaxed_in": "r²SCAN", "starting_structure": "a measured one from the Crystallography Open Database"}, "values": {"mean_charges_e": {"Cs": 0.92, "Pr": 2.33, "Mo": 2.73, "O": -1.09}, "charges_of_unlike_sites_e": {"O1": -1.2, "O2": -0.96, "O3": -1.1}, "mean_basin_volumes_Å3": {"Cs": 37.4, "Pr": 16.6, "Mo": 10.3, "O": 16.4}}, "ground_state": {"method": "r²SCAN", "program": "our DFT code", "energy_above_hull_meV_per_atom": 0, "magnetic_order_without_4f_moments": "none"}, "run_times": {"this_property": ["Our DFT code, r²SCAN single point with Bader charges (24 atoms, 108 k-points): 16 s on 16 vCPUs (AMD EPYC)."]}}